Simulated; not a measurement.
{"formula": "Sr4SnO6", "space_group": "R-3c", "property": "Mössbauer parameters", "of": {"nucleus": "119Sn"}, "method": {"name": "r²SCAN", "program": "dft", "known_error": "In our tests its isomer shifts missed 27 measured ones by 0.12 mm/s on average, and its splittings were typically a quarter off, and too large for tin(II)."}, "notes": ["The parameters are for atoms at rest. The splitting has the sign of eQVzz, for the excited nucleus's tabulated quadrupole moment Q of −132 mb (Stone, IAEA, INDC(NDS)-0833, 2021).", "The isomer shift is against CaSnO₃ or SnO₂, from the density at the nucleus by a straight line that is fitted to measured shifts. How well it ranks similar crystals hasn't been tested.", "Spin–orbit coupling is left out, which can move the gradients at and beside Sn. In our tests it moved some heavy elements' by next to nothing, and Bi's in Bi₂Se₃ by over half.", "The remaining notes are on the crystal's structure and ground state.", "The gap in r²SCAN is typically 20 to 30% too narrow, by our tests."], "structure": {"cell": {"a": 9.895, "c": 12.043}, "sites": [["Sr", "6a", 0, 0, 0.25], ["Sr", "18e", 0.3599, 0, 0.25], ["Sn", "6b", 0, 0, 0], ["O", "36f", 0.0276, 0.1851, 0.3987]], "relaxed_in": "r²SCAN", "starting_structure": "a calculated one from the Alexandria database"}, "values": {"sites": {"Sn": {"isomer_shift_mm_per_s": 0.35, "quadrupole_splitting_mm_per_s": 0.09, "Vzz_1e21_V_per_m2": -1.06, "asymmetry": 0, "Vzz_axis": "along c"}}}, "ground_state": {"method": "r²SCAN", "program": "dft", "energy_above_hull_meV_per_atom": 25, "magnetic_order": "none"}, "notes_on_the_results": {"notes": ["By Löwdin's projections, Sn's valence shell holds 0.76 s and 1.55 p electrons, of which the p orbital along the axis of Vzz holds 0.53 electrons, and the two across it 0.51 each on average. These counts move charge from anions to cations, so they compare only between sites with like neighbours, and to about 0.03 electron. So small an imbalance says little about the gradient. In a few test crystals an s electron was worth about +3.6 mm/s of shift, and a p electron −0.4."]}, "run_times": {"this_property": ["r²SCAN single point with electric field gradients (22 atoms, 108 k-points): 8 s on 4 vCPUs (AMD EPYC).", "r²SCAN single point (22 atoms, 108 k-points): 11 s on 4 vCPUs (AMD EPYC).", "Together these used 76 vCPU-seconds."]}}